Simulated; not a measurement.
{"formula": "B4C", "space_group": "Cm", "property": "shifts of the vibrations at Γ with pressure", "method": {"name": "harmonic modes at Γ, from force constants by perturbation theory in r²SCAN, in cells with 2% less and more volume, with the shape and atoms relaxed", "program": "The DFT code, with our own scripts for the modes and their slopes", "known_error": "In our tests on 14 insulators without moments, half of 62 measured slopes, all under 10 cm⁻¹ per GPa, were met within 0.4, and nine in ten within 1.1."}, "notes": ["A Grüneisen parameter is −d ln ν/d ln V, and a slope is that times the frequency over the bulk modulus, both at zero pressure and 0 K.", "Polar modes are taken at their transverse frequencies.", "In our tests, two codes' Grüneisen parameters differed by up to 0.15 for lines above 170 cm⁻¹, and mostly by up to 0.4 for those from 90 to 150, and none under 90 was compared.", "The cell's angles change too, so the axes' changes needn't add up to the volume's.", "The remaining notes are on the crystal's structure and ground state.", "The gap in r²SCAN is typically 20 to 30% too narrow, by our tests."], "values": {"highest_mode_slope_cm-1_per_GPa": 4.2, "highest_mode_gruneisen_parameter": 0.64, "least_gruneisen_parameter_of_modes_from_50_cm-1": -0.74, "modes": [{"frequency_cm-1": 391, "symmetry": "A′", "allowed_in": "Raman and infrared", "gruneisen_parameter": -0.74, "slope_cm-1_per_GPa": -1.2, "kinetic_energy_and_motion": "B 92%"}, {"frequency_cm-1": 1035, "symmetry": "A′", "allowed_in": "Raman and infrared", "gruneisen_parameter": 1.6, "slope_cm-1_per_GPa": 6.8, "kinetic_energy_and_motion": "B 53%, C 47%; stretches B–C"}, {"frequency_cm-1": 1049, "symmetry": "A″", "allowed_in": "Raman and infrared", "gruneisen_parameter": 1.36, "slope_cm-1_per_GPa": 5.8, "kinetic_energy_and_motion": "B 88%"}, {"frequency_cm-1": 1068, "symmetry": "A′", "allowed_in": "Raman and infrared", "gruneisen_parameter": 1.35, "slope_cm-1_per_GPa": 5.9, "kinetic_energy_and_motion": "B 91%"}, {"frequency_cm-1": 1068, "symmetry": "A″", "allowed_in": "Raman and infrared", "gruneisen_parameter": 1.37, "slope_cm-1_per_GPa": 6.0, "kinetic_energy_and_motion": "B 76%, C 24%; stretches B–C"}, {"frequency_cm-1": 1089, "symmetry": "A″", "allowed_in": "Raman and infrared", "gruneisen_parameter": 1.28, "slope_cm-1_per_GPa": 5.7, "kinetic_energy_and_motion": "B 76%, C 24%; stretches B–C"}, {"frequency_cm-1": 1095, "symmetry": "A′", "allowed_in": "Raman and infrared", "gruneisen_parameter": 0.99, "slope_cm-1_per_GPa": 4.4, "kinetic_energy_and_motion": "B 60%, C 40%; stretches B–C"}, {"frequency_cm-1": 1108, "symmetry": "A′", "allowed_in": "Raman and infrared", "gruneisen_parameter": 1.34, "slope_cm-1_per_GPa": 6.0, "kinetic_energy_and_motion": "B 70%, C 30%; stretches B–C"}, {"frequency_cm-1": 1132, "symmetry": "A′", "allowed_in": "Raman and infrared", "gruneisen_parameter": 1.19, "slope_cm-1_per_GPa": 5.5, "kinetic_energy_and_motion": "B 55%, C 45%; stretches B–C"}, {"frequency_cm-1": 1620, "symmetry": "A′", "allowed_in": "Raman and infrared", "gruneisen_parameter": 0.64, "slope_cm-1_per_GPa": 4.2, "kinetic_energy_and_motion": "B 64%, C 36%; stretches B–C"}], "other_modes_as_cm-1_and_gruneisen_parameter": [[424, -0.62], [444, 0.07], [475, 1.06], [492, 0.4], [499, 0.17], [514, 0.5], [534, 1.01], [541, 0.48], [556, 0.34], [570, 0.85], [594, 0.73], [625, 0.8], [694, 1.41], [702, 0.88], [719, 1.07], [722, 1.05], [729, 0.92], [736, 0.95], [736, 1.06], [766, 1.07], [784, 1.19], [805, 0.76], [808, 0.95], [818, 0.97]], "bulk_modulus_GPa": 245, "percent_change_of_axes_for_1_percent_of_volume": {"a": 0.35, "b": 0.33, "c": 0.36}}, "measured": ["Measured on B4C (R-3m): bulk modulus 248 GPa.", "Measured on B4C (rhombohedral boron carbide, R-3m): bulk modulus 233.3 GPa (ceramic, 300 K, resonant ultrasound spectroscopy).", "Measured on B4C (R-3m): bulk modulus 234.9 GPa (ceramic, 298 K, ultrasonic)."], "structure": {"cell": {"a": 8.753, "b": 5.594, "c": 5.045, "beta": 118.8}, "sites": [["B", "2a", 0, 0, 0], ["B", "2a", 0.1852, 0, 0.6568], ["B", "2a", 0.3834, 0, 0.6312], ["B", "2a", 0.6939, 0, 0.8083], ["B", "4b", 0.0249, 0.1625, 0.324], ["B", "4b", 0.1327, 0.2568, 0.1185], ["B", "4b", 0.2509, 0.2543, 0.5141], ["B", "4b", 0.3566, 0.161, 0.304], ["C", "2a", 0.1965, 0, 0.9944], ["C", "2a", 0.5729, 0, 0.9232], ["C", "2a", 0.8177, 0, 0.701]], "relaxed_in": "r²SCAN", "starting_structure": "a calculated one from the Alexandria database"}, "ground_state": {"method": "r²SCAN", "program": "dft", "energy_above_hull_meV_per_atom": 0, "magnetic_order": "none"}, "notes_on_the_results": {"notes": ["8 more frequencies, from 840 to 1000 cm⁻¹, aren't listed.", "A separate calculation of its harmonic spectrum, by frozen waves, found no imaginary mode at its own wavevectors."]}, "run_times": {"this_property": ["r²SCAN relaxation in a fixed cell, 7 runs (15 atoms, 392 k-points): from 14 s (2 steps) to 41 s (5 steps) on 16 vCPUs, summing to 3.5 min.", "r²SCAN DFPT Γ-point phonons with their ground state, 3 runs (15 atoms, 80 k-points): 75 s to 2.6 min each on 16 vCPUs, summing to 5.5 min.", "Together these used 2.4 vCPU-hours."]}}